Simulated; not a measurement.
{"formula": "AgGaSe2", "space_group": "I-42d", "property": "an insulator's quasiparticle gap, as photoemission measures it", "method": {"name": "G₀W₀, starting from the crystal as relaxed in r²SCAN", "program": "dft", "settings": {"start": "r²SCAN"}, "as_run": ["G₀W₀ from r²SCAN, by the DFT code, on the structure that r²SCAN relaxed in the DFT code, with the screening's full dependence on frequency and without spin–orbit coupling or phonons."], "by_quantity": ["band gap, least direct gap: G₀W₀ from r²SCAN"], "in_general": "One step of many-body perturbation theory corrects a starting functional's band edges for screened exchange and correlation. Excitons, phonons and spin–orbit coupling, which usually lower absorption edges, are left out. Started from r²SCAN it averaged 0.1 eV above 24 simple solids' measured gaps, and started from HSE06 0.3, scattering by 0.2. Those tests extrapolated the basis, where this calculation takes the DFT code's correction for it, and their errors needn't hold where compact d or f levels form a band edge. The DFT code calculates the quasiparticle levels. Our own scripts extrapolate them in k-points, apply the DFT code's correction for the incomplete basis, interpolate the corrections onto the crystal's denser bands, and for heavy atoms may estimate spin–orbit coupling from its effect in r²SCAN."}, "notes": ["G₀W₀ from r²SCAN, by the DFT code, on the structure that r²SCAN relaxed in the DFT code, with the screening's full dependence on frequency and without spin–orbit coupling or phonons."], "caution": "Some of these results are doubtful; see the notes after them.", "values": {"band_gap_by_G₀W₀_from_r²SCAN_in_eV": 1.66, "least_direct_gap_by_G₀W₀_from_r²SCAN_in_eV": 1.66, "excess_of_the_least_direct_gap_over_the_band_gap_by_G₀W₀_from_r²SCAN_in_eV": 0}, "structure": {"cell": {"a": 6.016, "c": 10.995}, "sites": [["Ag", "4a", 0, 0, 0], ["Ga", "4b", 0, 0, 0.5], ["Se", "8d", 0.2823, 0.25, 0.125]], "relaxed_in": "r²SCAN", "starting_structure": "a measured one from the Crystallography Open Database"}, "notes_on_the_results": {"notes": ["Band gap by G₀W₀: 1.66 eV, direct, at Γ.", "In r²SCAN, G₀W₀'s two edge states lie 0.84 eV apart. With bare exact exchange in place of r²SCAN's exchange and correlation they would lie 7.1 eV apart, so screening takes back 5.5 eV. The quasiparticles' weights Z are 0.76 at the top and 0.79 at the bottom.", "Convergence: 64 k-points, with the screening and the empty bands cut off at 100 eV, give an unconverged 1.37 eV between the final edge states. Extrapolating the mesh, from 32 and 64 points, changes that by +0.06 eV. The DFT code's own correction for the incomplete basis, taken from two further runs on that finer mesh, one without it and one with it and with the program's own choice of bands and screening cutoff, changes those states' separation by +0.23 eV. The numerical error is about ±0.26 eV, mostly from the basis. That error's share from the basis isn't measured for this crystal, but is taken as 40% of the correction, and at least 0.25 eV.", "The compact d levels of Ag converge very slowly with the basis in GW, so where they form a band edge, the gap rests on the DFT code's correction for that basis, and may be off by a few tenths of an eV. Spin–orbit coupling narrows r²SCAN's gap by 0.04 eV."], "on_the_method": {"caveats": ["The compact d levels of Ag converge very slowly with the basis in GW, so where they form a band edge, the gap rests on the DFT code's correction for that basis, and may be off by a few tenths of an eV.", "The numerical error is about ±0.26 eV, mostly from the basis. That error's share from the basis isn't measured for this crystal, but is taken as 40% of the correction, and at least 0.25 eV."], "uncertainty_of_the_calculation": {"band gap": "0.26 eV"}}}, "run_times": {"this_calculation": ["G₀W₀@r²SCAN quasiparticle energies with their ground state (8 atoms, 32 k-points, 516 bands, 100 eV screening cutoff): 5.0 min on 4 vCPUs (Intel Xeon).", "G₀W₀@r²SCAN quasiparticle energies with their ground state (8 atoms, 4×4×4 k-mesh, 516 bands, 100 eV screening cutoff): 12 min on 16 vCPUs (Intel Xeon).", "G₀W₀@r²SCAN quasiparticle energies without the basis correction, with their ground state (8 atoms, 4×4×4 k-mesh, 516 bands, 100 eV screening cutoff): 4.9 min on 4 vCPUs (Intel Xeon).", "G₀W₀@r²SCAN quasiparticle energies with the basis correction, with their ground state (8 atoms, 4×4×4 k-mesh, 332 bands, 100 eV screening cutoff): 4.4 min on 4 vCPUs (Intel Xeon).", "r²SCAN single point with band energies, 2 runs (8 atoms, 5×5×5 k-mesh): 15 s (bands at 1 k-point) and 19 s (bands at 10 k-points) on 4 vCPUs (Intel Xeon).", "r²SCAN+SOC single point with band energies (8 atoms, 75 k-points, with a search for the band edges over many further k-points): 2.8 min on 16 vCPUs (Intel Xeon).", "Together these used 4.9 vCPU-hours."]}}